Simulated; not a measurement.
{"title": "HCl breaking the Si–Si dimer bond of (*Si)₂(*SiH)SiH, on Si(100)-(2×1), with one H on each dimer atom (strained by +2%)", "sort": "cleavage of a dimer bond", "process": "chemical etching, by neutral molecules or atoms in a vacuum, with no ions, light or solvent", "equation": "(*Si)₂(*SiH)SiH + HCl(g) → (*Si)₂SiHCl + *SiH₂", "notation": "A star marks an atom that is bound to the rest of the solid, a dot a dangling bond, and (g) one molecule or atom in the gas.", "surface": "Si(100)-(2×1), with one H on each dimer atom. The slab was stretched by 2% along both directions of its plane, and its held atoms kept their heights.", "molecules": ["HCl, hydrogen chloride"], "series": [{"series": "A molecule breaks one of a surface atom's bonds (the proton's relay: none; the surface: Si(100)-(2×1), with one H on each dimer atom; the site: 1; the bond: to *SiH (a dimer bond); the atom's end groups: H; the atom's bonds to the solid: 3; the strain, in %: 2)", "what_changes": "the etchant", "here": "HCl"}, {"series": "A molecule breaks one of a surface atom's bonds (the etchant: HCl; the proton's relay: none; the surface: Si(100)-(2×1), with one H on each dimer atom; the site: 1; the atom's end groups: H; the atom's bonds to the solid: 3; the strain, in %: 2; the kind of bond: one to the solid)", "what_changes": "the bond", "here": "to *SiH (a dimer bond)"}, {"series": "A molecule breaks one of a surface atom's bonds (the etchant: HCl; the proton's relay: none; the surface: Si(100)-(2×1), with one H on each dimer atom; the site: 1; the bond: to *SiH (a dimer bond); the atom's end groups: H; the atom's bonds to the solid: 3)", "what_changes": "the strain, in %", "here": "2"}], "method": {"slab": "The slab was cut from the bulk crystal, with 7 atomic layers and an H-capped back. The lowest 2 layers and their H are held. For this record DFT relaxed all but the 32 held atoms of the slab's 80 (Si₅₆H₂₄), in a periodic cell of 11.09 by 11.09 Å at 90° (1.23 nm²) that is 25 Å high. The cell's sides and the held atoms' places were set beforehand, with our DFT code, another plane-wave PAW code.", "dft": "Plane-wave PAW DFT in VASP 6.6.1, with a cutoff of 500 eV, a 2×2 mesh of k-points shifted from Γ by 0.5 and 0.5 of a step, Gaussian smearing of 0.01 eV and a dipole correction. Each gas is one molecule in a box, at the same cutoff. The PAW datasets are VASP's Cl_h, H_GW and Si, whose projectors are applied in real space on slabs. Structures were converged on r²SCAN+rVV10's own forces, to 0.03 eV/Å unless a doubt says otherwise, by our optimiser, in which a learned potential only chooses the next point. Each energy is then a single point from a fresh start, with its total moment held at a whole number. Where a closed shell on a slab had orbitals that polarise easily, or a narrow gap, a start with opposed moments was tried too, and a triplet if that won, if the gap was narrow or, in r²SCAN+rVV10, if one atom had filled and empty levels close together. A molecule with a small gap was tried at other total moments. Other methods began from r²SCAN+rVV10's moments, and on a slab kept an open shell's total. The lowest state is given, and that search can miss a lower one. The values in HSE06-D3(BJ), rev-vdW-DF2 and RPBE are such single points on r²SCAN+rVV10's structures, and not those methods' own minima or saddles. RPBE has no dispersion term, so can put a state that dispersion binds, as it does a large adsorbed molecule, far too high. Short launches in RPBE start each run, seed its spins, and print the charges of r²SCAN+rVV10's orbitals, which they then hold still. Their energies and forces, of which VASP can warn, aren't used. HSE06's exact exchange is on VASP's coarser grid (PRECFOCK = Fast), which by an estimate puts about 1% of such cases off by 0.02 to 0.05 eV, or over 10% of a small value.", "search": "Paths were searched with the potential PET-MAD (PET-MAD-S 1.6, learned from r²SCAN without spin), with D3(BJ) added. From 1 choice of reacting atoms it relaxed 315 poses with the bonds half made, tried to climb from 34 of them to saddles, and drove the bonds from 30 other starts, and found 44 paths, repeats included. 2 of the lowest paths were then tried in DFT. The record gives one that runs downhill from the gas if there is one, and otherwise the lowest, preferring those without side reactions. Each saddle has a negative curvature in DFT, and was followed down on both sides. A lower path, or another reaction altogether, may exist. Any barrier between the gas and the path's start wasn't searched for in DFT. Beside those counts, a second search from 38 new starts, with another learned potential, offered DFT one further path. The lowest product was also sought by a second search, from new starts. DFT also relaxed an adsorbed form that an earlier search had met on this surface, for this step or another. That gave the adsorbed complex.", "clusters": "A value “on a cluster” is the slab's in HSE06-D3(BJ), plus the named method's less HSE06-D3(BJ)'s on H15ClSi9, which is cut from each structure around the reacting atoms, with H on its 12 cut bonds. A gas is its own cluster. Those runs are PySCF's, all-electron and scalar-relativistic (X2C), with density fitting and no counterpoise correction. The functionals are in x2c-TZVPPall with added diffuse functions, and the VV10 and rVV10 terms are evaluated on densities that were converged without them. CCSD(T) is on restricted Hartree–Fock orbitals in x2c-TZVPPall, with a frozen core, and without the empty natural orbitals that MP2 and HSE06 hardly fill. MP2 adds those orbitals and the step to x2c-QZVPPall with diffuse functions, without extrapolating. Whatever the cluster leaves out, such as most of a molecule's binding by dispersion, stays the hybrid's. As a test of the cut, the change from r²SCAN+rVV10 to HSE06-D3(BJ) in the barrier differs by 0.01 eV between cluster and slab, or 1% of that value. In six steps of deposition, ωB97M-V's values on a cluster lay a mean 0.07 eV (6%) from its values on the whole slab in our DFT code, mostly binding more, and 0.19 eV (25%) for one adsorption.", "zero_point_terms": "They are harmonic, from the vibrations of 10 atoms at and around the reacting bonds, with all the others held. DFT's are from central differences of 0.03 Å, which soften the turning of an X–H, so that a free H₂'s or HF's reads up to about 200i cm⁻¹. "}, "known_errors": ["Where 17 saddles from the same search were set against experiments, mostly for small molecules on silicon and metals, r²SCAN+rVV10's energy from the gas was off by 0.38 eV on average (70% of their mean size), and too low in 16. Against seven measured activation energies of eliminations from silanes, halodisilanes and germanes in the gas, r²SCAN+rVV10 with zero-point terms was off by 0.18 eV on average (8%), and missed our mark on the changes between like reactions (0.28 eV off, or about 100% of their mean size). On those molecules ωB97M-V (7%) and CCSD(T) (5%) met our marks. The highest step of one atom's removal didn't predict the measured activation energies of eight whole etches of Si and SiO₂, and missed our mark. Three of those, all by halogens or their atoms, had a stage for which no path to a stable product was found, and the other five were off by 0.8 eV on average (about 80%). These checks, and any counts of repeated searches, are from calculations in our DFT code, another code. The quickest 26 of 28 steps that were searched afresh in both codes had the same sort of outcome, though in one a search found only a part of the path. Their r²SCAN+rVV10 barriers and other energies differed by a mean 0.018 eV (under 2%), and by at most 0.05 eV but for two reaction energies (0.13 and 0.28 eV), whose searches probably found different products. The other 2 weren't compared.", "In a random 44 steps with a whole barrier, a harder search from another seed moved that by a mean 0.04 eV (3%), and lowered no highest saddle by over 0.05 eV, but in two it found only a barrier 0.3 or 0.5 eV (5 or 48%) higher. Of eight with a partial or stray path, it lowered one by 1.05 eV (75% of those barriers' mean). Of 11 with no barrier, it gave a saddle in one. ", "Energies are electronic ones, extrapolated to no smearing, with no zero-point, thermal or entropy terms and no spin–orbit coupling. They hold for this slab and coverage, and the slab's size wasn't varied for this case."], "doubts": ["This is the flat monohydride, whereas a wafer that was last cleaned in HF is rougher and richer in H."], "reacting_bonds": {"mechanism_searched": "The reacting Si atom gains Cl, and the Si atom from which it parts gains H.", "site_and_mechanism": "directly", "bonds_to_form": ["Si49–Cl81", "Si52–H82"], "bonds_to_break": ["Cl81–H82", "Si49–Si52"]}, "outcome": "One saddle was found on the path.", "values": [{"quantity": "barrier", "definition": "The energy of the saddle less that of the adsorbed complex. The path itself starts 0.06 eV above the latter, and no barrier between those two was calculated.", "eV": {"r²SCAN+rVV10": 1.37, "CCSD(T) on a cluster": 1.67, "HSE06-D3(BJ)": 1.51, "rev-vdW-DF2": 1.26, "RPBE": 1.44, "ωB97M-V on a cluster": 1.59}, "agreement": "The slab's 3 methods with dispersion span 0.25 eV, or 18% of r²SCAN+rVV10's value.", "zero_point_term_to_add_eV": {"r²SCAN+rVV10": -0.05}}, {"quantity": "saddle's energy from the gas", "definition": "The energy of the saddle less that of the reactants apart. It's negative where the saddle lies below the gas's level.", "eV": {"r²SCAN+rVV10": 1.17, "CCSD(T) on a cluster": 1.46, "HSE06-D3(BJ)": 1.27, "rev-vdW-DF2": 1.05, "RPBE": 1.6, "ωB97M-V on a cluster": 1.38}, "agreement": "The slab's 3 methods with dispersion agree on the sign, and span 0.22 eV, or 19% of r²SCAN+rVV10's value. RPBE, without dispersion, has the same sign as r²SCAN+rVV10.", "zero_point_term_to_add_eV": {"r²SCAN+rVV10": -0.02}}, {"quantity": "reverse barrier", "definition": "The energy of the saddle less that of the path's end.", "eV": {"r²SCAN+rVV10": 2.16, "CCSD(T) on a cluster": 2.45, "HSE06-D3(BJ)": 2.24, "rev-vdW-DF2": 2.0, "RPBE": 2.09, "ωB97M-V on a cluster": 2.44}, "agreement": "The slab's 3 methods with dispersion span 0.24 eV, or 11% of r²SCAN+rVV10's value.", "zero_point_term_to_add_eV": {"r²SCAN+rVV10": -0.09}}, {"quantity": "largest rise", "definition": "Each method's own largest rise from one state to a later one, between the reactants and the products, among the states that it calculated. In r²SCAN+rVV10 it's from the adsorbed complex to the saddle.", "eV": {"r²SCAN+rVV10": 1.37, "CCSD(T) on a cluster": 1.67, "HSE06-D3(BJ)": 1.51, "rev-vdW-DF2": 1.26, "RPBE": 1.6, "ωB97M-V on a cluster": 1.59}, "agreement": "The slab's 3 methods with dispersion span 0.25 eV, or 18% of r²SCAN+rVV10's value.", "zero_point_term_to_add_eV": {"r²SCAN+rVV10": -0.05}}, {"quantity": "adsorption energy", "definition": "The energy of the adsorbed complex less that of the reactants apart. It's negative where the gas binds, before it reacts. Only places near the reacting sites were searched.", "eV": {"r²SCAN+rVV10": -0.2, "CCSD(T) on a cluster": -0.2, "HSE06-D3(BJ)": -0.24, "rev-vdW-DF2": -0.21, "RPBE": 0.15, "ωB97M-V on a cluster": -0.21}, "agreement": "The slab's 3 methods with dispersion agree on the sign, and span 0.04 eV, or 20% of r²SCAN+rVV10's value. RPBE, without dispersion, has the opposite sign to r²SCAN+rVV10.", "zero_point_term_to_add_eV": {"r²SCAN+rVV10": 0.03}}, {"quantity": "reaction energy", "definition": "The energy of the path's end less that of the reactants apart. It's negative where the step releases energy. The product is the minimum in which this path ends, and may not be the lowest.", "eV": {"r²SCAN+rVV10": -1.0, "CCSD(T) on a cluster": -0.99, "HSE06-D3(BJ)": -0.97, "rev-vdW-DF2": -0.94, "RPBE": -0.49, "ωB97M-V on a cluster": -1.06}, "agreement": "The slab's 3 methods with dispersion agree on the sign, and span 0.06 eV, or 6% of r²SCAN+rVV10's value. RPBE, without dispersion, has the same sign as r²SCAN+rVV10.", "zero_point_term_to_add_eV": {"r²SCAN+rVV10": 0.07}}], "rate_constants": {"about": "log₁₀ of rates in s⁻¹ over one saddle at one site, by harmonic transition-state theory. Each takes its method's energies, and r²SCAN+rVV10's quantum vibrations of the atoms that the zero-point terms cover, with those under 50 cm⁻¹ raised to that. The spread is that of the methods with dispersion. It isn't the whole error, since tunnelling, other paths, anharmonic motion and the other atoms' entropy are left out. None is given where a barrier is too low for the theory, or from a molecule that the method binds by under 3kT. They haven't been checked against measurements, and aren't rates of growth or etching.", "tables": [{"of": "From the gas over the saddle. It's for a free site and an ideal gas at 1 Torr, and holds while adsorbed molecules mostly desorb again. None is given where they would mostly fill the site.", "rates": [{"celsius": 25, "log10_per_second": {"r²SCAN+rVV10": -16.4, "CCSD(T) on a cluster": -21.3, "HSE06-D3(BJ)": -18.0, "rev-vdW-DF2": -14.4, "RPBE": -23.6, "ωB97M-V on a cluster": -19.9}, "spread_in_decades": 6.9}, {"celsius": 250, "log10_per_second": {"r²SCAN+rVV10": -8.0, "CCSD(T) on a cluster": -10.8, "HSE06-D3(BJ)": -8.9, "rev-vdW-DF2": -6.8, "RPBE": -12.1, "ωB97M-V on a cluster": -10.0}, "spread_in_decades": 4.0}, {"celsius": 600, "log10_per_second": {"r²SCAN+rVV10": -3.4, "CCSD(T) on a cluster": -5.1, "HSE06-D3(BJ)": -3.9, "rev-vdW-DF2": -2.7, "RPBE": -5.8, "ωB97M-V on a cluster": -4.6}, "spread_in_decades": 2.4}]}, {"of": "From the adsorbed complex over the saddle. The molecule can desorb instead, so this doesn't rank gases by how readily they react.", "rates": [{"celsius": 25, "log10_per_second": {"r²SCAN+rVV10": -10.3, "CCSD(T) on a cluster": -15.3, "HSE06-D3(BJ)": -12.6, "rev-vdW-DF2": -8.4, "RPBE": null, "ωB97M-V on a cluster": -13.9}, "spread_in_decades": 6.9}, {"celsius": 250, "log10_per_second": {"r²SCAN+rVV10": -0.7, "CCSD(T) on a cluster": -3.6, "HSE06-D3(BJ)": -2.1, "rev-vdW-DF2": 0.3, "RPBE": null, "ωB97M-V on a cluster": -2.8}, "spread_in_decades": 3.9}]}, {"of": "Backwards from the path's end over the saddle.", "rates": [{"celsius": 25, "log10_per_second": {"r²SCAN+rVV10": -22.5, "CCSD(T) on a cluster": -27.4, "HSE06-D3(BJ)": -23.7, "rev-vdW-DF2": -19.6, "RPBE": -21.2, "ωB97M-V on a cluster": -27.2}, "spread_in_decades": 7.8}, {"celsius": 250, "log10_per_second": {"r²SCAN+rVV10": -7.2, "CCSD(T) on a cluster": -10.0, "HSE06-D3(BJ)": -8.0, "rev-vdW-DF2": -5.6, "RPBE": -6.5, "ωB97M-V on a cluster": -9.9}, "spread_in_decades": 4.4}, {"celsius": 600, "log10_per_second": {"r²SCAN+rVV10": 0.9, "CCSD(T) on a cluster": -0.8, "HSE06-D3(BJ)": 0.5, "rev-vdW-DF2": 1.9, "RPBE": 1.4, "ωB97M-V on a cluster": -0.7}, "spread_in_decades": 2.7}]}]}, "notes": ["A separate search over sites and conformers found no product of this equation alone that lies more than 0.05 eV below this path's."], "states": {"about": "All of these are r²SCAN+rVV10's, unless a key names another method. An atom's number is its place in the cell, and a bonded neighbour is any atom within about 1.3 times the sum of the covalent radii, which at a saddle can be a mere contact. Energies count from the surface before the step, with any arriving gas far away. An imaginary wavenumber is from DFT's curvature along a direction that the optimiser's model gave, so its size is roughly a lower limit. Stiff vibrations are the harmonic ones above 1300 cm⁻¹, of the atoms around the reacting bonds alone. A slab's gap and edges are those of the whole thin slab at its k-points, surface states and underside included, so they aren't the material's own. Those points omit Γ, so they can overstate even the slab's gap, and serve only to compare states. Where a molecule has no bound empty level, its LUMO is a state of its box. The dipole is the whole cell's, and is positive where its positive end is on top. Bader's charges are left out where their basins were doubtful, and on a slab with covalent bonds between like atoms, where their signs can mislead. Hirshfeld's are on another scale, and are usually several times smaller. ", "in_order": [{"state": "the surface before the step", "is": "a minimum", "lengths_Å": {"Si49–Si52": 2.42}, "stiff_vibrations_per_cm": [2151, 2158], "bonded_neighbours_Å": {"Si49": "H73 1.49, Si48 2.38, Si41 2.38, Si52 2.42", "Si52": "H76 1.49, Si44 2.38, Si43 2.38, Si49 2.42"}, "hirshfeld_charges_e": {"Si49": 0.07, "Si52": 0.07}, "gap_eV": {"r²SCAN+rVV10": 1.65, "HSE06-D3(BJ)": 2.08}, "band_edges_from_the_vacuum_eV": {"r²SCAN+rVV10": {"highest_filled": -5.44, "lowest_empty": -3.79}, "HSE06-D3(BJ)": {"highest_filled": -5.67, "lowest_empty": -3.59}}, "dipole_e_Å": 0.04}, {"state": "the arriving gas", "is": "a molecule of HCl", "lengths_Å": {"Cl81–H82": 1.28}, "stiff_vibrations_per_cm": [2979], "bonded_neighbours_Å": {"Cl81": "H82 1.28", "H82": "Cl81 1.28"}, "hirshfeld_charges_e": {"Cl81": -0.11, "H82": 0.11}, "homo_lumo_gap_eV": {"r²SCAN+rVV10": 7.79, "HSE06-D3(BJ)": 8.3}}, {"state": "the adsorbed complex", "is": "a minimum off the path, the lowest that was found with the gas whole, which may lie at another site", "energy_eV": -0.2, "lengths_Å": {"Cl81–H82": 1.29, "H82–H73": 1.86, "H82–Si49": 2.89}, "stiff_vibrations_per_cm": [2082, 2156, 2805], "bonded_neighbours_Å": {"Si49": "H73 1.50, Si48 2.38, Si41 2.38, Si52 2.41", "H73": "Si49 1.50", "Cl81": "H82 1.29", "H82": "Cl81 1.29"}, "hirshfeld_charges_e": {"Si49": 0.07, "H73": -0.07, "Cl81": -0.05, "H82": 0.09}, "gap_eV": {"r²SCAN+rVV10": 1.64, "HSE06-D3(BJ)": 2.08}, "dipole_e_Å": -0.02}, {"state": "the path's start", "is": "a minimum", "energy_eV": -0.14, "lengths_Å": {"Si49–Cl81": 4.19, "Si52–H82": 3.15, "Cl81–H82": 1.28, "Si49–Si52": 2.42}}, {"state": "the saddle", "is": "a saddle", "energy_eV": 1.17, "lengths_Å": {"Si49–Cl81": 3.16, "Si52–H82": 1.72, "Cl81–H82": 1.91, "Si49–Si52": 2.92}, "angles_deg": {"H82–Cl81–Si49": 28, "Si52–Si49–Cl81": 62, "Cl81–H82–Si52": 121, "Si49–Si52–H82": 32}, "imaginary_wavenumber_per_cm": 634, "stiff_vibrations_per_cm": [1521, 2203, 2203], "bonded_neighbours_Å": {"Si49": "H73 1.48, H82 1.72, Si48 2.37, Si41 2.37, Si52 2.92", "Si52": "H76 1.48, H82 1.72, Si43 2.37, Si44 2.37, Si49 2.92", "Cl81": "none", "H82": "Si52 1.72, Si49 1.72"}, "hirshfeld_charges_e": {"Si49": 0.16, "Si52": 0.16, "Cl81": -0.25, "H82": -0.04}, "gap_eV": {"r²SCAN+rVV10": 1.68, "HSE06-D3(BJ)": 2.11}, "dipole_e_Å": -0.41}, {"state": "the path's end", "is": "a minimum", "energy_eV": -1.0, "lengths_Å": {"Si49–Cl81": 2.07, "Si52–H82": 1.48, "Cl81–H82": 2.7, "Si49–Si52": 4.35}, "stiff_vibrations_per_cm": [2144, 2154, 2229], "bonded_neighbours_Å": {"Si49": "H73 1.49, Cl81 2.07, Si41 2.37, Si48 2.37", "Si52": "H82 1.48, H76 1.49, Si43 2.37, Si44 2.37", "Cl81": "Si49 2.07", "H82": "Si52 1.48"}, "hirshfeld_charges_e": {"Si49": 0.15, "Si52": 0.12, "Cl81": -0.1, "H82": -0.08}, "gap_eV": {"r²SCAN+rVV10": 1.69, "HSE06-D3(BJ)": 2.12}, "dipole_e_Å": -0.08}]}, "structures": {"about": "Positions in Å of the reacting groups and the atoms that hold them, with the vacuum along +z. The minima and saddles are r²SCAN+rVV10's. The slab is periodic in its plane, so two bonded atoms may be printed a cell apart.", "the path's start": "Si41 4.25 6.85 13.64; Si43 4.06 1.47 13.63; Si44 6.85 4.25 13.64; Si48 1.47 4.06 13.63; Si49 3.30 5.01 14.81; Si52 5.01 3.30 14.81; H73 2.94 5.35 16.22; H76 5.35 2.94 16.22; Cl81 5.53 5.56 18.31; H82 4.80 4.81 17.57", "the saddle": "Si41 4.26 6.88 13.69; Si43 4.03 1.45 13.59; Si44 6.88 4.26 13.69; Si48 1.45 4.03 13.59; Si49 3.10 5.17 14.85; Si52 5.17 3.10 14.85; H73 2.56 5.50 16.19; H76 5.50 2.56 16.19; Cl81 5.47 5.47 16.91; H82 4.48 4.48 15.61", "the path's end": "Si41 4.22 6.90 13.64; Si43 4.11 1.42 13.64; Si44 6.89 4.21 13.65; Si48 1.42 4.09 13.65; Si49 2.56 5.76 14.89; Si52 5.64 2.68 14.94; H73 1.52 6.79 15.14; H76 6.61 1.70 15.50; Cl81 3.13 5.20 16.80; H82 4.97 3.35 16.08"}, "run_times": ["search for the step's paths with the learned potential PET-MAD and D3(BJ), 2 runs (82 atoms): 2,097 to 3,366 s each on 16 vCPUs (AMD EPYC).", "starts for a second search with the learned potential PET-MAD and D3(BJ), 2 runs (82 atoms): 184 to 234 s each on 8 vCPUs (AMD EPYC).", "searches for saddles and their ends with a learned potential, and not DFT, 2 runs (82 atoms): 61 to 135 s each on one shared H100.", "single points on a second search's paths with the learned potential PET-MAD and D3(BJ), 2 runs (82 atoms): 20 to 38 s each on 4 vCPUs (AMD EPYC, Intel Xeon).", "search for the lowest product with the learned potential PET-MAD and D3(BJ) (82 atoms): 180 s on 16 vCPUs (AMD EPYC).", "first guesses at the step's saddles with the learned potential PET-MAD and D3(BJ) (82 atoms): 243 s on 16 vCPUs (AMD EPYC).", "relaxations with a learned potential, and not DFT (82 atoms): 38 s on one shared H100.", "checks of the proposed structures with the learned potential PET-MAD and D3(BJ) (82 atoms): 20 s on 8 vCPUs (AMD EPYC).", "single points of a molecule or a capped cluster in HSE06-D3(BJ), ωB97M-V, r²SCAN+rVV10, in a triple-zeta basis, in PySCF, 2 runs (2 to 23 atoms): 6 to 275 s each on 8 vCPUs (AMD EPYC).", "CCSD(T) of a molecule or a capped cluster in a triple-zeta basis, with MP2 in a quadruple-zeta one, in PySCF, 4 runs (23 to 25 atoms): 572 to 2,483 s each on 16 vCPUs (AMD EPYC).", "CCSD(T) of a molecule or a capped cluster in a triple-zeta basis, with MP2 in a quadruple-zeta one, in PySCF (2 atoms): 8 s on 8 vCPUs (AMD EPYC).", "single points of a molecule or a capped cluster in HSE06-D3(BJ), ωB97M-V, r²SCAN+rVV10, in a triple-zeta basis, in PySCF, 3 runs (25 atoms): 176 to 209 s each on 16 vCPUs (AMD EPYC)."]}